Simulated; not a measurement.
{"formula": "Sn(SCN)F", "space_group": "Pnma", "property": "infrared spectrum", "method": {"name": "r²SCAN+rVV10, from the harmonic vibrations at Γ and the Born charges, with the response to a field in r²SCAN", "program": "dft", "known_error": "In our tests of r²SCAN on 200 measured infrared and Raman lines of 41 crystals, half of the frequencies were within 1.6% and nine in ten within 7%, soft ones worst, but no intensity was compared with a measurement."}, "notes": ["By symmetry, the optical modes are 10Ag + 5B1g + 10B2g + 5B3g, seen in Raman spectra alone; 9B1u + 4B2u + 9B3u, seen in infrared spectra alone; and 5Au, seen in neither.", "Only a few kinds of bond are examined in naming a mode's motion, so it may also stretch others.", "The lines are at their harmonic, transverse frequencies. Stability away from Γ wasn't calculated. Intensities are areas, averaged over directions and for a mole of the formula as it's written. A relative one has the largest as 100, and is null where symmetry forbids the line. Brackets give the direction of the field that is absorbed. Only the main shares of the kinetic energy are given.", "The values leave out spin–orbit coupling.", "The remaining notes are on the crystal's structure and ground state.", "The gap in r²SCAN+rVV10 is typically 20 to 30% too narrow, by our tests."], "caution": "Some of these results are doubtful; see the notes after them.", "values": {"infrared_active_lines": 22, "strongest_line_cm-1": 2147, "its_intensity_km_per_mol": 1067, "total_intensity_km_per_mol": 3279, "highest_polar_longitudinal_frequency_cm-1": 2176, "lines": [{"frequency_cm-1": 24, "symmetry": "Au", "relative_intensity": null, "raman_active": false, "kinetic_energy": "Sn 95%"}, {"frequency_cm-1": 39, "symmetry": "B1u (∥ c)", "relative_intensity": 0, "raman_active": false, "kinetic_energy": "Sn 72%"}, {"frequency_cm-1": 40, "symmetry": "B1g", "relative_intensity": null, "raman_active": true, "kinetic_energy": "Sn 95%"}, {"frequency_cm-1": 43, "symmetry": "B2u (∥ b)", "relative_intensity": 29, "raman_active": false, "kinetic_energy": "Sn 38%, S 30%, F 20%", "motion": "stretches Sn–F"}, {"frequency_cm-1": 44, "symmetry": "B3g", "relative_intensity": null, "raman_active": true, "kinetic_energy": "Sn 96%"}, {"frequency_cm-1": 45, "symmetry": "B3u (∥ a)", "relative_intensity": 0, "raman_active": false, "kinetic_energy": "Sn 71%"}, {"frequency_cm-1": 70, "symmetry": "Au", "relative_intensity": null, "raman_active": false, "kinetic_energy": "F 32%, S 28%, N 21%", "motion": "shifts SCN groups"}, {"frequency_cm-1": 72, "symmetry": "Ag", "relative_intensity": null, "raman_active": true, "kinetic_energy": "Sn 62%, S 19%"}, {"frequency_cm-1": 75, "symmetry": "B2g", "relative_intensity": null, "raman_active": true, "kinetic_energy": "Sn 56%, N 19%"}, {"frequency_cm-1": 82, "symmetry": "B1g", "relative_intensity": null, "raman_active": true, "kinetic_energy": "S 91%", "motion": "shifts SCN groups"}, {"frequency_cm-1": 92, "symmetry": "B1u (∥ c)", "relative_intensity": 2, "raman_active": false, "kinetic_energy": "N 34%, S 19%, Sn 17%", "motion": "shifts SCN groups"}, {"frequency_cm-1": 97, "symmetry": "B3g", "relative_intensity": null, "raman_active": true, "kinetic_energy": "S 94%", "motion": "shifts SCN groups"}, {"frequency_cm-1": 99, "symmetry": "B3u (∥ a)", "relative_intensity": 3, "raman_active": false, "kinetic_energy": "N 49%, Sn 18%, F 16%"}, {"frequency_cm-1": 102, "symmetry": "B1u (∥ c)", "relative_intensity": 2, "raman_active": false, "kinetic_energy": "S 59%, N 24%", "motion": "turns SCN groups"}, {"frequency_cm-1": 105, "symmetry": "Au", "relative_intensity": null, "raman_active": false, "kinetic_energy": "S 65%, F 20%", "motion": "turns SCN groups"}, {"frequency_cm-1": 107, "symmetry": "B3u (∥ a)", "relative_intensity": 6, "raman_active": false, "kinetic_energy": "S 77%", "motion": "turns SCN groups"}, {"frequency_cm-1": 108, "symmetry": "Ag", "relative_intensity": null, "raman_active": true, "kinetic_energy": "N 45%, C 18%, Sn 18%", "motion": "shifts SCN groups"}, {"frequency_cm-1": 110, "symmetry": "B2g", "relative_intensity": null, "raman_active": true, "kinetic_energy": "N 35%, S 31%, Sn 29%", "motion": "turns SCN groups"}, {"frequency_cm-1": 110, "symmetry": "B2u (∥ b)", "relative_intensity": 5, "raman_active": false, "kinetic_energy": "S 47%, N 30%, F 23%", "motion": "turns SCN groups"}, {"frequency_cm-1": 119, "symmetry": "Ag", "relative_intensity": null, "raman_active": true, "kinetic_energy": "S 69%, Sn 19%", "motion": "turns SCN groups"}, {"frequency_cm-1": 123, "symmetry": "B2g", "relative_intensity": null, "raman_active": true, "kinetic_energy": "S 64%, C 16%, N 16%", "motion": "shifts SCN groups"}, {"frequency_cm-1": 131, "symmetry": "B3g", "relative_intensity": null, "raman_active": true, "kinetic_energy": "N 76%, C 19%", "motion": "turns SCN groups"}, {"frequency_cm-1": 134, "symmetry": "B1g", "relative_intensity": null, "raman_active": true, "kinetic_energy": "N 77%, C 17%", "motion": "turns SCN groups"}, {"frequency_cm-1": 154, "symmetry": "Ag", "relative_intensity": null, "raman_active": true, "kinetic_energy": "F 61%, Sn 26%"}, {"frequency_cm-1": 158, "symmetry": "B2g", "relative_intensity": null, "raman_active": true, "kinetic_energy": "F 81%"}, {"frequency_cm-1": 164, "symmetry": "Au", "relative_intensity": null, "raman_active": false, "kinetic_energy": "F 47%, N 42%", "motion": "stretches Sn–F"}, {"frequency_cm-1": 165, "symmetry": "B2u (∥ b)", "relative_intensity": 7, "raman_active": false, "kinetic_energy": "F 48%, N 39%", "motion": "stretches Sn–F"}, {"frequency_cm-1": 168, "symmetry": "B2g", "relative_intensity": null, "raman_active": true, "kinetic_energy": "Sn 64%"}, {"frequency_cm-1": 170, "symmetry": "Ag", "relative_intensity": null, "raman_active": true, "kinetic_energy": "Sn 45%, F 34%"}, {"frequency_cm-1": 183, "symmetry": "B3u (∥ a)", "relative_intensity": 8, "raman_active": false, "kinetic_energy": "F 37%, S 34%"}, {"frequency_cm-1": 186, "symmetry": "B1u (∥ c)", "relative_intensity": 0, "raman_active": false, "kinetic_energy": "S 40%, F 23%", "motion": "shifts SCN groups"}, {"frequency_cm-1": 215, "symmetry": "Ag", "relative_intensity": null, "raman_active": true, "kinetic_energy": "S 37%, Sn 28%, N 24%", "motion": "shifts SCN groups"}, {"frequency_cm-1": 217, "symmetry": "B1u (∥ c)", "relative_intensity": 6, "raman_active": false, "kinetic_energy": "F 57%, Sn 20%"}, {"frequency_cm-1": 220, "symmetry": "B2g", "relative_intensity": null, "raman_active": true, "kinetic_energy": "S 37%, Sn 35%", "motion": "shifts SCN groups"}, {"frequency_cm-1": 235, "symmetry": "B3u (∥ a)", "relative_intensity": 17, "raman_active": false, "kinetic_energy": "F 59%, Sn 16%"}, {"frequency_cm-1": 306, "symmetry": "B1u (∥ c)", "relative_intensity": 17, "raman_active": false, "kinetic_energy": "F 75%", "motion": "stretches Sn–F"}, {"frequency_cm-1": 311, "symmetry": "Ag", "relative_intensity": null, "raman_active": true, "kinetic_energy": "F 99%", "motion": "stretches Sn–F"}, {"frequency_cm-1": 312, "symmetry": "B2g", "relative_intensity": null, "raman_active": true, "kinetic_energy": "F 98%", "motion": "stretches Sn–F"}, {"frequency_cm-1": 332, "symmetry": "B1g", "relative_intensity": null, "raman_active": true, "kinetic_energy": "F 98%", "motion": "stretches Sn–F"}, {"frequency_cm-1": 332, "symmetry": "B3g", "relative_intensity": null, "raman_active": true, "kinetic_energy": "F 99%", "motion": "stretches Sn–F"}, {"frequency_cm-1": 344, "symmetry": "B3u (∥ a)", "relative_intensity": 12, "raman_active": false, "kinetic_energy": "F 61%, Sn 19%", "motion": "stretches Sn–F"}, {"frequency_cm-1": 453, "symmetry": "B2u (∥ b)", "relative_intensity": 0, "raman_active": false, "kinetic_energy": "C 75%, N 19%", "motion": "bends SCN groups"}, {"frequency_cm-1": 455, "symmetry": "Au", "relative_intensity": null, "raman_active": false, "kinetic_energy": "C 74%, N 20%", "motion": "bends SCN groups"}, {"frequency_cm-1": 458, "symmetry": "B1g", "relative_intensity": null, "raman_active": true, "kinetic_energy": "C 75%, N 19%", "motion": "bends SCN groups"}, {"frequency_cm-1": 460, "symmetry": "B3g", "relative_intensity": null, "raman_active": true, "kinetic_energy": "C 74%, N 20%", "motion": "bends SCN groups"}, {"frequency_cm-1": 467, "symmetry": "B1u (∥ c)", "relative_intensity": 2, "raman_active": false, "kinetic_energy": "C 73%, N 21%", "motion": "bends SCN groups"}, {"frequency_cm-1": 470, "symmetry": "B3u (∥ a)", "relative_intensity": 0, "raman_active": false, "kinetic_energy": "C 71%, N 20%", "motion": "bends SCN groups"}, {"frequency_cm-1": 471, "symmetry": "B2g", "relative_intensity": null, "raman_active": true, "kinetic_energy": "C 74%, N 20%", "motion": "bends SCN groups"}, {"frequency_cm-1": 471, "symmetry": "Ag", "relative_intensity": null, "raman_active": true, "kinetic_energy": "C 76%, N 18%", "motion": "bends SCN groups"}, {"frequency_cm-1": 856, "symmetry": "B3u (∥ a)", "relative_intensity": 0, "raman_active": false, "kinetic_energy": "N 41%, S 37%, C 22%", "motion": "stretches C–S"}, {"frequency_cm-1": 857, "symmetry": "B1u (∥ c)", "relative_intensity": 0, "raman_active": false, "kinetic_energy": "N 41%, S 36%, C 22%", "motion": "stretches C–S"}, {"frequency_cm-1": 858, "symmetry": "B2g", "relative_intensity": null, "raman_active": true, "kinetic_energy": "N 41%, S 37%, C 22%", "motion": "stretches C–S"}, {"frequency_cm-1": 863, "symmetry": "Ag", "relative_intensity": null, "raman_active": true, "kinetic_energy": "N 41%, S 36%, C 22%", "motion": "stretches C–S"}, {"frequency_cm-1": 2110, "symmetry": "Ag", "relative_intensity": null, "raman_active": true, "kinetic_energy": "C 60%, N 39%", "motion": "stretches C–N"}, {"frequency_cm-1": 2119, "symmetry": "B1u (∥ c)", "relative_intensity": 90, "raman_active": false, "kinetic_energy": "C 60%, N 39%", "motion": "stretches C–N"}, {"frequency_cm-1": 2121, "symmetry": "B2g", "relative_intensity": null, "raman_active": true, "kinetic_energy": "C 60%, N 40%", "motion": "stretches C–N"}, {"frequency_cm-1": 2147, "symmetry": "B3u (∥ a)", "relative_intensity": 100, "raman_active": false, "kinetic_energy": "C 60%, N 40%", "motion": "stretches C–N"}]}, "structure": {"cell": {"a": 7.601, "b": 4.292, "c": 11.903}, "sites": [["Sn", "4c", 0.1329, 0.25, 0.1013], ["C", "4c", 0.4314, 0.25, 0.8929], ["N", "4c", 0.3145, 0.25, 0.9575], ["S", "4c", 0.0862, 0.25, 0.7002], ["F", "4c", 0.4215, 0.25, 0.5272]], "relaxed_in": "r²SCAN+rVV10", "starting_structure": "a calculated one from the Materials Project"}, "ground_state": {"method": "r²SCAN+rVV10", "program": "dft", "energy_above_hull_meV_per_atom": 247, "magnetic_order": "none"}, "notes_on_the_results": {"notes": ["The second strongest line, at 2119 cm⁻¹, is 90% as strong as the strongest, so a small error could make them change places.", "The Born charges, as means over directions and each element's atoms, are 3.66 for Sn, 0.98 for C, −1.63 for N, −1.15 for S and −1.86 for F. A line's dipole needn't follow from the mean Born charges, since their principal values run from −0.19 to 3.31 for C, from −4.13 to −0.27 for N, from −1.73 to −0.82 for S and from −2.63 to −0.54 for F.", "The polar mode at 43 cm⁻¹ is so soft that a small error in the forces would move it far."]}, "run_times": {"this_property": ["r²SCAN+rVV10 finite-difference Γ-point phonons with their ground state (20 atoms, 30 k-points): 99 s on 16 vCPUs (AMD EPYC).", "r²SCAN DFPT permittivity and Born charges with their ground state (20 atoms, 30 k-points, further k-points of its own for the field's response): 18 s on 16 vCPUs (AMD EPYC).", "Together these used 31 vCPU-minutes."]}}